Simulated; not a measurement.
{"formula": "C4H16N2O10", "space_group": "P-1", "property": "relaxed structure and formation energy", "method": {"name": "r²SCAN+rVV10", "program": "dft", "known_error": "On molecular and organic crystals with hydrogen in our tests, none with a Hubbard U, it put 14 formation energies 0.1 eV per atom below their measured enthalpies, and made volumes 5% too small, on average. Its competing phases and elements may have used any of our builds. Put on one zero, their energies agreed within 0.13 meV per atom in nine of ten, but about one magnetic run in fifty ended in another state."}, "notes": ["The hull is built from a list of measured and predicted phases of these elements, in the same method. Most of those were relaxed by a learned potential and then loosely by DFT, which in a few left the potential's cell as it was.", "The formation energy leaves out zero-point energy, which matters with so much hydrogen, and in our tests those of compounds rich in N–H bonds lay 0.06 to 0.19 eV per atom below their measured enthalpies.", "The cohesive energy is relative to free atoms, and not to free molecules.", "An organic compound can lie far above the hull and still keep, since its bonds change only over high barriers.", "The groups are judged by their atoms' distances, and leave out bonds to metals.", "A label such as C1 counts that element's sites, in the structure's order.", "The formation energy is relative to graphite, H₂ molecules, O₂ molecules and N₂ molecules.", "Our list of phases has no other structure of this formula, so none was compared.", "In a crystal of molecules, the gap in r²SCAN+rVV10 was typically 35 to 45% narrower than by G₀W₀ in our tests."], "values": {"formation_energy_eV_per_atom": -0.61, "energy_above_hull_meV_per_atom": 358, "cohesive_energy_eV_per_atom": 3.93, "band_gap_eV": 4.65, "gap_is_direct": false, "least_direct_gap_eV": 4.67, "density_g_per_cm3": 1.68, "volume_Å3_per_atom": 7.79, "magnetic_order": "none", "covalent_groups_of_non_metals_per_formula_unit": {"C2H5NO2": 2, "H2O2": 3}, "dimensions_of_bonding": 0, "is_polar": false, "nearest_neighbours_Å": {"H–O": 0.99, "H–N": 1.02, "C–H": 1.09, "C–O": 1.25}, "neighbours": {"C1 and C3": "2 H at 1.09 Å (108° apart), 1 N at 1.48 Å and 1 C at 1.51 Å (N–C–C 111 to 112°)", "C2 and C4": "2 O at 1.25 to 1.27 Å (125° apart) and 1 C at 1.51 Å", "H1, H3, H6 and H10": "1 C at 1.09 Å", "H2, H4, H5, H8, H11 and H16": "1 O at 0.99 to 1.01 Å, facing 1 O at 1.59 to 1.67 Å (O–H···O 165 to 177°)", "H7, H9, H12, H13 and H14": "1 N at 1.03 to 1.04 Å, facing 1 O at 1.77 to 1.88 Å (N–H···O 152 to 170°)", "H15": "1 N at 1.02 Å, facing 1 O at 2.21 Å (N–H···O 130°)", "O1, O3, O4, O5, O8 and O10": "1 H at 0.99 to 1.01 Å and 1 O at 1.45 to 1.46 Å", "O2, O6, O7 and O9": "1 C at 1.25 to 1.27 Å", "N1 and N2": "3 H at 1.02 to 1.04 Å and 1 C at 1.48 Å"}, "lowest_mixture_of_other_formulas": [{"formula": "NH4HCO3", "space_group": "Pccn", "share_of_atoms": 0.625, "formation_energy_eV_per_atom": -0.965, "structure_is_from": "the Materials Project"}, {"formula": "H2O", "space_group": "R-3", "share_of_atoms": 0.281, "formation_energy_eV_per_atom": -1.067, "structure_is_from": "the Materials Project"}, {"formula": "CO2", "space_group": "Pa-3", "share_of_atoms": 0.047, "formation_energy_eV_per_atom": -1.384, "structure_is_from": "the Materials Project"}, {"formula": "C", "share_of_atoms": 0.047}], "energy_above_that_mixture_meV_per_atom": 358}, "measured": ["Measured at 150 K: a = 7.285 Å, b = 8.005 Å, c = 9.670 Å, α = 79.48°, β = 72.24° and γ = 87.28° (Prikhodchenko et al., CrystEngComm, 2011; COD 7205607). The relaxed volume is 5.6% smaller. In the measured cell, the relaxed fractional coordinates put every atom but H within 0.12 Å of its measured place, and every H within 0.23 Å. A measured place of H is often rough, above all where it was found with X-rays, which hardly see H and put it too near the atom that it is bonded to.", "Measured: volume 8.25 Å³/atom (150 K, diffraction)."], "structure": {"cell": {"a": 7.041, "b": 7.936, "c": 9.473, "alpha": 79.72, "beta": 73.2, "gamma": 88.38}, "sites": [["C", "2i", 0.1015, 0.2135, 0.1264], ["C", "2i", 0.1732, 0.0414, 0.0869], ["C", "2i", 0.3077, 0.7295, 0.4501], ["C", "2i", 0.3648, 0.5619, 0.3956], ["H", "2i", 0.0489, 0.7671, 0.8836], ["H", "2i", 0.1042, 0.699, 0.1998], ["H", "2i", 0.0955, 0.2156, 0.2422], ["H", "2i", 0.0935, 0.0591, 0.6832], ["H", "2i", 0.1922, 0.4425, 0.6599], ["H", "2i", 0.1508, 0.751, 0.4602], ["H", "2i", 0.2036, 0.4634, 0.0768], ["H", "2i", 0.2307, 0.2471, 0.4588], ["H", "2i", 0.2108, 0.3805, 0.9228], ["H", "2i", 0.3287, 0.7256, 0.5601], ["H", "2i", 0.3479, 0.8393, 0.956], ["H", "2i", 0.3808, 0.3266, 0.0147], ["H", "2i", 0.3505, 0.988, 0.3547], ["H", "2i", 0.4386, 0.1089, 0.6356], ["H", "2i", 0.4588, 0.8543, 0.2363], ["H", "2i", 0.5017, 0.6324, 0.7629], ["O", "2i", 0.0847, 0.5729, 0.2306], ["O", "2i", 0.098, 0.9116, 0.1852], ["O", "2i", 0.1196, 0.4497, 0.7668], ["O", "2i", 0.1755, 0.1295, 0.4681], ["O", "2i", 0.2194, 0.0442, 0.6032], ["O", "2i", 0.2978, 0.4271, 0.4898], ["O", "2i", 0.2984, 0.0365, 0.9639], ["O", "2i", 0.384, 0.7183, 0.9425], ["O", "2i", 0.47, 0.566, 0.2639], ["O", "2i", 0.4913, 0.7526, 0.7829], ["N", "2i", 0.2328, 0.3552, 0.0278], ["N", "2i", 0.426, 0.8751, 0.3443]], "relaxed_in": "r²SCAN+rVV10", "before_relaxation": {"source": "a measured one from the Crystallography Open Database", "space_group": "P-1", "cell": {"a": 7.285, "b": 8.005, "c": 9.67, "alpha": 79.48, "beta": 72.24, "gamma": 87.28}, "sites": [["C", "2i", 0.1095, 0.2208, 0.1246], ["C", "2i", 0.1758, 0.0477, 0.086], ["C", "2i", 0.3105, 0.7335, 0.4454], ["C", "2i", 0.3653, 0.5642, 0.394], ["H", "2i", 0.021, 0.7606, 0.8804], ["H", "2i", 0.097, 0.699, 0.1947], ["H", "2i", 0.104, 0.223, 0.2284], ["H", "2i", 0.123, 0.0575, 0.6683], ["H", "2i", 0.174, 0.443, 0.6778], ["H", "2i", 0.177, 0.7542, 0.4508], ["H", "2i", 0.209, 0.456, 0.065], ["H", "2i", 0.226, 0.235, 0.4639], ["H", "2i", 0.228, 0.3753, 0.9334], ["H", "2i", 0.326, 0.731, 0.541], ["H", "2i", 0.351, 0.828, 0.9496], ["H", "2i", 0.362, 0.3292, 0.0212], ["H", "2i", 0.367, 0.976, 0.3502], ["H", "2i", 0.454, 0.1154, 0.6414], ["H", "2i", 0.457, 0.859, 0.244], ["H", "2i", 0.497, 0.654, 0.7658], ["O", "2i", 0.0814, 0.5835, 0.2221], ["O", "2i", 0.0991, 0.9222, 0.1827], ["O", "2i", 0.1199, 0.4396, 0.7695], ["O", "2i", 0.1801, 0.1337, 0.4719], ["O", "2i", 0.2246, 0.0477, 0.6052], ["O", "2i", 0.2968, 0.434, 0.4885], ["O", "2i", 0.2992, 0.0406, 0.966], ["O", "2i", 0.3841, 0.7203, 0.9402], ["O", "2i", 0.4696, 0.5656, 0.2651], ["O", "2i", 0.489, 0.7545, 0.782], ["N", "2i", 0.2395, 0.3581, 0.025], ["N", "2i", 0.4299, 0.8746, 0.3404]]}}, "notes_on_the_results": {"notes": ["DFT reaches this structure both by itself and after a learned potential has taken the relaxation's first steps. No distortion of lower symmetry was looked for, except any that an order of spins or orbitals brings, so the crystal may be unstable against one.", "Its volume ends 6% smaller than in the measured structure from which it began. The calculation leaves out thermal and zero-point expansion.", "The strongest bonds, judged by their lengths, form separate C₂H₅O₂N and H₂O₂ groups, and the shortest contact between those is H–O at 1.59 Å. Between atoms other than H it is O–O at 2.60 Å.", "No moments survive from a start with parallel spins.", "The band gap is indirect, from the zone-boundary point k = (0.5, 0, 0.5) to a point near k = (0.33, 0, 0). The least direct gap lies at the zone-boundary point k = (0.5, 0, 0). Here k is in the reciprocal axes of the conventional cell."]}, "run_times": {"relaxation_and_ground_state": ["The learned potential PET-MAD, first guess at the structure, which DFT may not use (64 atoms): 41 s on 4 vCPUs (AMD EPYC).", "r²SCAN+rVV10 single point, 2 runs (64 atoms, 18 k-points, spin-polarised): 15 s each on 16 vCPUs (Intel Xeon).", "r²SCAN+rVV10 relaxation, 4 runs (64 atoms): from 13 s (12 k-points, 5 steps) to 39 s (96 k-points, 2 steps) on 16 vCPUs (Intel Xeon), summing to 2.0 min.", "r²SCAN+rVV10 single point with band energies, 2 runs (64 atoms, 24 k-points): 22 s (bands at 107 k-points) and 54 s (bands at 77 k-points) on 16 vCPUs.", "Together these used 62 vCPU-minutes."]}}